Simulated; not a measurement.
{"formula": "Li2AgBr3", "space_group": "Imm2", "property": "Bader charges", "method": {"name": "r²SCAN+rVV10, with Bader's analysis of the density", "program": "our DFT code", "known_error": "In our tests on over 100 crystals, our DFT code's and VASP's mean charges of an element differed by 0.01 e in the median, and by about 0.3 e at most, in perchlorates, where our DFT code's match a calculation with all the electrons."}, "notes": ["Sites are numbered by element in the order of the structure's list, and are given only where an element's atoms differ by 0.05 e or more.", "A Bader charge is not an oxidation state: in a salt it's usually smaller, and in an alloy it also counts how the atoms share the space.", "Our own script averages the atoms' charges, and gives any maximum of the density on a bond between two like atoms of a non-metal or metalloid to those atoms.", "The remaining notes are on the crystal's structure and ground state.", "r²SCAN+rVV10 puts Cu's and Ag's filled d levels too high, so such a compound's gap is typically 1 to 2 eV too narrow, and can close."], "values": {"mean_charges_e": {"Li": 0.9, "Ag": 0.48, "Br": -0.76}, "charges_of_unlike_sites_e": {"Br1": -0.7, "Br2": -0.79}, "mean_basin_volumes_Å3": {"Li": 3.8, "Ag": 24.9, "Br": 41.0}}, "structure": {"cell": {"a": 4.166, "b": 12.564, "c": 5.942}, "sites": [["Li", "4d", 0, 0.3314, 0], ["Ag", "2a", 0, 0, 0.0125], ["Br", "2b", 0, 0.5, 0.2227], ["Br", "4d", 0, 0.1765, 0.2655]], "relaxed_in": "r²SCAN+rVV10", "starting_structure": "a calculated one from the Alexandria database"}, "ground_state": {"method": "r²SCAN+rVV10", "program": "our DFT code", "energy_above_hull_meV_per_atom": 35, "magnetic_order": "none"}, "run_times": {"this_property": ["Our DFT code, r²SCAN+rVV10 single point with Bader charges (6 atoms, 243 k-points): 14 s on 4 vCPUs (Intel Xeon)."]}}